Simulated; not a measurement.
{"formula": "InRuO4", "space_group": "P2_1/c", "property": "a calculation that gave no result", "of": {"calculation": "a search for hops in a learned potential", "settings": {"ion": "In", "by": "interstitial"}}, "method": {"name": "a search for hops in a learned potential, for the crystal as relaxed in r²SCAN", "program": "UPET 0.3.1, and the DFT code"}, "notes": ["The remaining notes are on the crystal's structure and ground state.", "r²SCAN can choose the wrong magnetic order, or give one to a crystal that really has none."], "caution": "The crystal's structure or ground state is in some doubt; see the notes after the results.", "structure": {"cell": {"a": 5.678, "b": 4.74, "c": 5.579, "beta": 110.56}, "sites": [["In", "2a", 0, 0, 0], ["Ru", "2d", 0.5, 0, 0.5], ["O", "4e", 0.1721, 0.1656, 0.377], ["O", "4e", 0.3704, 0.7123, 0.679]], "relaxed_in": "r²SCAN", "starting_structure": "a calculated one from the Alexandria database"}, "ground_state": {"method": "r²SCAN", "program": "dft", "energy_above_hull_meV_per_atom": 5, "magnetic_order": "antiferromagnetic"}, "notes_on_the_results": {"notes": ["No barrier is given for interstitial In, since the search in the learned potential failed to reach the saddle of a hop that may decide the barrier. So DFT had no sound path to calculate. The search ran in the learned potential PET-OMat, in a supercell of 96 atoms that repeats every 11.0 Å, with the crystal's lattice held. The interstitial and its saddles were then relaxed again in a cell of 288 atoms (14.3 Å), whose energies are given. The potential has no notion of charge. The interstitial can rest in several forms. Form A is a pair of In atoms 3.26 Å apart that share one In site. Form B, which is 0.65 eV higher, is at (0.50, 0.00, 0.00), with 6 O at 2.05 to 2.24 Å and 4 Ru at 2.66 to 2.96 Å. Energies are counted from the interstitial's lowest form. The interstitial's lowest hops are one from form A to form B, in which 2 atoms move together, by 1.75 and 1.62 Å, with its saddle at 0.76 eV; one from form A to form B, in which 2 atoms move together, by 4.85 and 1.62 Å, at 1.05 eV (0.89 in the smaller cell); one from form A to form A, in which 3 atoms move, but not in step, by 3.49, 1.63 and 1.62 Å, at 1.06 eV (0.89 in the smaller cell); one from form A to form A, in which 4 atoms move, but not in step, by 3.00, 2.88, 1.62 and 1.62 Å, at 1.26 eV; one from form A to form B, in which 3 atoms move, but not in step, by 3.98, 3.00 and 1.62 Å, at 1.27 eV. Of 26 candidate hops, 20 were followed to a saddle, and 2 of those proved to be several hops in a row. The search dropped 1 of the 26 beforehand, for lying over about 5 eV halfway or for sliding to another resting place. As the potential relaxes them, without DFT, the hops that it followed to a saddle cross the crystal along a at 0.76 eV, which is at best an upper limit. That figure doesn't count as a value. Halfway along, and roughly relaxed by the potential in the smaller cell, one hop whose saddle wasn't reached lies at 1.13 eV. The search broke down there, so that is no result. Its band had its highest image at 61.58 eV when given up, which is no result either. Every barrier, place, length and energy here, but the perfect crystal's, comes from structures that the learned potential relaxed and DFT didn't. Fixed settings of the search for hops, unless a run says otherwise: BFGS relaxes the defect's forms to 0.015 eV/Å or for 150 steps, whichever comes first. Each hop is first relaxed halfway along, in up to 5 of the roomiest ways past the atoms in between. Only hops that may bear on a barrier, and a few more, get a band, by one of those ways. Another way gets one only if its middle lies below that band's top, so a lower way can be missed. A band starts with 5 to 9 images between its ends, and has springs of 1 eV/Å² and the improved tangent. FIRE moves it to 0.3 eV/Å or for 25 steps, and then, with its top image climbing and looser limits for the others, to 0.04 eV/Å or for 80 steps. A band that passes a resting place is split there. A top image that hasn't settled is then moved on its own, by BFGS. A hop is given up if its ends relax to other places, if over 0.12 eV/Å is left on its top image, or if an atom jumps over 2.2 Å between images. In a larger cell BFGS relaxes each form and saddle to 0.01 eV/Å or for 110 steps, with a saddle kept from moving along its unstable mode, or along its band if none is found. It counts as lost there if its fastest atom's distance to one of its 4 nearest neighbours changes by over 0.3 Å. Any band still running 120 minutes into the search is stopped, and so is any relaxation at 180 minutes. Fixed settings of the denser bands in PET-OMat: up to 12 hops that still have no saddle, and may decide the easiest path or the barrier that was asked for, get such bands from two starts, and keep the lower. Those have 7 to 35 images between their ends, whatever number the run has set, and springs of 5 eV/Å². FIRE moves them whole for up to 250 steps, and only then do their top images climb, by BFGS. They are given up 220 minutes into the search, and in this potential the search's other two limits on time are 180 minutes longer than usual. Within one search, any second potential only recalculates the energies, with no atom moved, and its figures aren't given here.", "The remaining notes are on the crystal's structure and ground state.", "Without a U, the gap in r²SCAN of a compound with moments on an open d shell can be several times too narrow.", "The ground state leaves out spin–orbit coupling, which is strong on Ru, and can change or remove the moments, and with them the order and any gap."]}, "run_times": {"this_calculation": ["The learned potential PET-OMat, relaxations and nudged elastic bands for an interstitial's hops, then single points of the smaller cell in MACE-MPA-0 (97 atoms, at least 20 paths, minima and saddles relaxed again with 289 atoms): 4.3 h on 16 vCPUs (AMD EPYC)."]}}